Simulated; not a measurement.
{"series": "Mo on Ge's site in different crystals", "what_changes": "the host, in order of its band gap", "about": "These values are gathered from the members' own records, and the series may have further members that aren't given here. A pair of members is compared in the methods that have both. The methods disagree on it if two put it in opposite orders, each by more than any stated margin, and it's otherwise too close to tell if one is within that margin. Signs are counted likewise. A percentage is null where the mean size is within the margin. Agreement between methods doesn't show that they're right.", "quantities": [{"quantity": "the donor level, at which it stops being positive, in eV below the conduction-band bottom", "methods_and_checks": ["Each member is one guest atom in a supercell at one k-point, corrected for the cell's size, and usually by a larger cell in r²SCAN, which in narrow gaps has four. With VASP its structures were searched for in PBEsol and relaxed in r²SCAN, with rVV10 where that is named. The hybrids HSE06 and DD-RSH-CAM, in our DFT code, start mainly from those and from each other's, and r²SCAN's levels are set against HSE06's band edges, so the three aren't independent. Spin–orbit coupling is left out. Where an element has several sites, members may be on different ones. A value that isn't settled is left out, and the members' own records have further doubts. On 104 measured levels r²SCAN was 14% of the gap off on average, which passed our mark. It missed on 3d metals on a site and in Ge. On 105 measured levels HSE06 was 13% of the gap off on average, which passed our mark. It missed on 3d metals on a site, on interstitials and in Ge. On 98 measured levels DD-RSH-CAM was 16% of the gap off on average, which passed our mark. It missed on 3d metals on a site, on interstitials, in Ge, on single acceptors, on interstitial hydrogen and on 3d metals. The tests of the method as it's run here weren't blind: the calculation, and our rules for which values count, were refined after results on those cases had been seen, though nothing was fitted to them. In earlier blind tests against measurement, all three passed our mark on hydrogen and missed it on single donors, and r²SCAN passed it on 3d metals and missed it on single acceptors. A level in the gap is never negative, so the tally of signs says nothing here."], "members": [{"member": "Ge (Fd-3m)", "note": "None is counted, though there may be one, in each method."}, {"member": "GeTe (R3m)", "note": "A spread carrier makes it less sure in HSE06 and DD-RSH-CAM. It isn't settled in r²SCAN+rVV10.", "HSE06": 0.14, "DD-RSH-CAM": 0.12}, {"member": "GeSi3 (P-4m2)", "note": "None was found in HSE06 and DD-RSH-CAM. None is counted, though there may be one, in r²SCAN."}, {"member": "Ge4Se3S (P-1)", "r²SCAN+rVV10": 0.77, "HSE06": 0.72, "DD-RSH-CAM": 0.62}, {"member": "Ge4SeS3 (P-1)", "r²SCAN+rVV10": 0.9, "HSE06": 0.86, "DD-RSH-CAM": 0.74}, {"member": "GeSe2 (I-42d)", "r²SCAN+rVV10": 1.47, "HSE06": 1.64, "DD-RSH-CAM": 2.04}, {"member": "GeO2 (P4_2/mnm)", "r²SCAN": 1.0, "HSE06": 1.32, "DD-RSH-CAM": 2.11}, {"member": "GeO2 (P3_121)", "r²SCAN": 1.38, "HSE06": 1.68, "DD-RSH-CAM": 3.29}], "agreement": {"margin": 0.05, "all methods": {"on_each_member's_sign": {"agree": 6, "disagree": 0}, "on_each_pair's_order": {"agree": 13, "disagree": 1, "too_close_to_tell": 1}}, "DD-RSH-CAM against HSE06": {"on_each_member's_sign": {"agree": 6, "disagree": 0}, "on_each_pair's_order": {"agree": 13, "disagree": 1, "too_close_to_tell": 1}, "mean_difference": 0.427, "mean_absolute_difference_as_percent_of_the_mean_size": 47.8, "mean_absolute_difference_in_changes_between_members_as_percent_of_their_mean_size": 107.5}, "r²SCAN+rVV10 against HSE06": {"on_each_member's_sign": {"agree": 3, "disagree": 0}, "on_each_pair's_order": {"agree": 3, "disagree": 0}, "mean_difference": -0.0267, "mean_absolute_difference_as_percent_of_the_mean_size": 8.1, "mean_absolute_difference_in_changes_between_members_as_percent_of_their_mean_size": 23.9}, "r²SCAN against HSE06": {"on_each_member's_sign": {"agree": 2, "disagree": 0}, "on_each_pair's_order": {"agree": 1, "disagree": 0}, "mean_difference": -0.31, "mean_absolute_difference_as_percent_of_the_mean_size": 20.7, "mean_absolute_difference_in_changes_between_members_as_percent_of_their_mean_size": 5.6}}}, {"quantity": "the acceptor level, at which it turns negative, in eV above the valence-band top", "methods_and_checks": ["Each member is one guest atom in a supercell at one k-point, corrected for the cell's size, and usually by a larger cell in r²SCAN, which in narrow gaps has four. With VASP its structures were searched for in PBEsol and relaxed in r²SCAN, with rVV10 where that is named. The hybrids HSE06 and DD-RSH-CAM, in our DFT code, start mainly from those and from each other's, and r²SCAN's levels are set against HSE06's band edges, so the three aren't independent. Spin–orbit coupling is left out. Where an element has several sites, members may be on different ones. A value that isn't settled is left out, and the members' own records have further doubts. On 104 measured levels r²SCAN was 14% of the gap off on average, which passed our mark. It missed on 3d metals on a site and in Ge. On 105 measured levels HSE06 was 13% of the gap off on average, which passed our mark. It missed on 3d metals on a site, on interstitials and in Ge. On 98 measured levels DD-RSH-CAM was 16% of the gap off on average, which passed our mark. It missed on 3d metals on a site, on interstitials, in Ge, on single acceptors, on interstitial hydrogen and on 3d metals. The tests of the method as it's run here weren't blind: the calculation, and our rules for which values count, were refined after results on those cases had been seen, though nothing was fitted to them. In earlier blind tests against measurement, all three passed our mark on hydrogen and missed it on single donors, and r²SCAN passed it on 3d metals and missed it on single acceptors. A level in the gap is never negative, so the tally of signs says nothing here."], "members": [{"member": "Ge (Fd-3m)", "r²SCAN": 0.68, "HSE06": 0.7, "DD-RSH-CAM": 0.65}, {"member": "GeTe (R3m)", "note": "None is counted, though there may be one, in each method."}, {"member": "GeSi3 (P-4m2)", "note": "None was found in HSE06 and DD-RSH-CAM.", "r²SCAN": 0.9}, {"member": "Ge4Se3S (P-1)", "r²SCAN+rVV10": 0.92, "HSE06": 1.06, "DD-RSH-CAM": 1.1}, {"member": "Ge4SeS3 (P-1)", "r²SCAN+rVV10": 1.03, "HSE06": 1.17, "DD-RSH-CAM": 1.21}, {"member": "GeSe2 (I-42d)", "r²SCAN+rVV10": 1.65, "HSE06": 1.73, "DD-RSH-CAM": 1.9}, {"member": "GeO2 (P4_2/mnm)", "note": "None was found in r²SCAN.", "HSE06": 3.7, "DD-RSH-CAM": 4.4}, {"member": "GeO2 (P3_121)", "note": "None is counted, though there may be one, in each method."}], "agreement": {"margin": 0.05, "all methods": {"on_each_member's_sign": {"agree": 5, "disagree": 0}, "on_each_pair's_order": {"agree": 10, "disagree": 0}}, "DD-RSH-CAM against HSE06": {"on_each_member's_sign": {"agree": 5, "disagree": 0}, "on_each_pair's_order": {"agree": 10, "disagree": 0}, "mean_difference": 0.18, "mean_absolute_difference_as_percent_of_the_mean_size": 12.0, "mean_absolute_difference_in_changes_between_members_as_percent_of_their_mean_size": 24.4}, "r²SCAN+rVV10 against HSE06": {"on_each_member's_sign": {"agree": 3, "disagree": 0}, "on_each_pair's_order": {"agree": 3, "disagree": 0}, "mean_difference": -0.12, "mean_absolute_difference_as_percent_of_the_mean_size": 9.1, "mean_absolute_difference_in_changes_between_members_as_percent_of_their_mean_size": 9.0}}}, {"quantity": "formation energy from the elements at 0 K, with the Fermi level in mid-gap, in eV", "methods_and_checks": ["The guest comes from its element at 0 K, and any atom that it replaces returns to its own, so no compound limits their chemical potentials. The Fermi level is in the middle of HSE06's gap, and each method has its own lowest charge there. The elements have r²SCAN's structures and magnetic orders in each method, but for weak moments and moves worth under 0.05 eV, and any change that r²SCAN found in a larger supercell is added in each. Unless it's noted otherwise, the r²SCAN and rev-vdW-DF2 values are VASP's, shifted by our DFT code's difference from it on single points in r²SCAN. The HSE06 value comes from the same code and supercells as its levels, with no dispersion forces. The rev-vdW-DF2 value comes from single points in VASP on r²SCAN's structures and spins, at each charge within 0.5 eV of the lowest in r²SCAN. HSE06's and rev-vdW-DF2's formation energies haven't been checked against measurements."], "members": [{"member": "Ge (Fd-3m)", "note": "HSE06's value rests on elemental Mo, and a hybrid is poorly suited to a metal with partly filled d bands.", "r²SCAN": 2.58, "HSE06": 2.77, "rev-vdW-DF2": 2.97}, {"member": "GeTe (R3m)", "note": "HSE06's value rests on elemental Mo, and a hybrid is poorly suited to a metal with partly filled d bands.", "r²SCAN+rVV10": 1.14, "HSE06": 0.95, "rev-vdW-DF2": 1.89}, {"member": "GeSi3 (P-4m2)", "note": "HSE06's value rests on elemental Mo, and a hybrid is poorly suited to a metal with partly filled d bands.", "r²SCAN": 2.76, "HSE06": 2.91, "rev-vdW-DF2": 3.05}, {"member": "Ge4Se3S (P-1)", "note": "The charge in mid-gap is 0 in r²SCAN+rVV10, +1 in HSE06, 0 in rev-vdW-DF2. HSE06's value rests on elemental Mo, and a hybrid is poorly suited to a metal with partly filled d bands.", "r²SCAN+rVV10": 0.99, "HSE06": 0.81, "rev-vdW-DF2": 1.62}, {"member": "Ge4SeS3 (P-1)", "note": "HSE06's value rests on elemental Mo, and a hybrid is poorly suited to a metal with partly filled d bands.", "r²SCAN+rVV10": 0.85, "HSE06": 0.67, "rev-vdW-DF2": 1.49}, {"member": "GeSe2 (I-42d)", "note": "The charge in mid-gap is 0 in r²SCAN+rVV10, 0 in HSE06, +1 in rev-vdW-DF2. HSE06's value rests on elemental Mo, and a hybrid is poorly suited to a metal with partly filled d bands.", "r²SCAN+rVV10": 0.77, "HSE06": 0.84, "rev-vdW-DF2": 1.01}, {"member": "GeO2 (P4_2/mnm)", "note": "HSE06's value rests on elemental Mo, and a hybrid is poorly suited to a metal with partly filled d bands.", "r²SCAN": -0.72, "HSE06": -0.53, "rev-vdW-DF2": -0.68}, {"member": "GeO2 (P3_121)", "note": "The charge in mid-gap is +2 in r²SCAN, +1 in HSE06, +2 in rev-vdW-DF2. HSE06's value rests on elemental Mo, and a hybrid is poorly suited to a metal with partly filled d bands.", "r²SCAN": -0.41, "HSE06": -0.03, "rev-vdW-DF2": -0.77}], "agreement": {"margin": 0.1, "all methods": {"on_each_member's_sign": {"agree": 7, "disagree": 0, "too_close_to_tell": 1}, "on_each_pair's_order": {"agree": 24, "disagree": 1, "too_close_to_tell": 3}}, "rev-vdW-DF2 against HSE06": {"on_each_member's_sign": {"agree": 7, "disagree": 0, "too_close_to_tell": 1}, "on_each_pair's_order": {"agree": 24, "disagree": 1, "too_close_to_tell": 3}, "mean_difference": 0.274, "mean_absolute_difference_as_percent_of_the_mean_size": 41.7, "mean_absolute_difference_in_changes_between_members_as_percent_of_their_mean_size": 47.9}, "r²SCAN against HSE06": {"on_each_member's_sign": {"agree": 3, "disagree": 0, "too_close_to_tell": 1}, "on_each_pair's_order": {"agree": 6, "disagree": 0}, "mean_difference": -0.228, "mean_absolute_difference_as_percent_of_the_mean_size": 14.6, "mean_absolute_difference_in_changes_between_members_as_percent_of_their_mean_size": 5.3}, "r²SCAN+rVV10 against HSE06": {"on_each_member's_sign": {"agree": 4, "disagree": 0}, "on_each_pair's_order": {"agree": 4, "disagree": 0, "too_close_to_tell": 2}, "mean_difference": 0.12, "mean_absolute_difference_as_percent_of_the_mean_size": 19.0, "mean_absolute_difference_in_changes_between_members_as_percent_of_their_mean_size": 89.7}}}]}